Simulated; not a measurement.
{"formula": "CoCr2O4", "space_group": "Fd-3m", "property": "effective masses", "method": {"name": "r²SCAN+U without spin–orbit coupling or phonons, as the bare bands' conductivity masses, averaged over each edge's carriers at 300 K", "program": "The DFT code and BoltzTraP2 26.3.1"}, "notes": ["The distance to the next band is the least at one k-point, among the states within 0.1 eV of the edge.", "A density-of-states mass is that of one band with both spins which would hold as many carriers.", "The moments are held in their order, which a real crystal may have lost at 300 K. Another order, even of nearly the same energy, can halve or double a heavy mass.", "These masses can depend strongly on the U, and with the same U two codes differed by a quarter in one of our tests. Real carriers in such a crystal may hop as small polarons, which are left out.", "Coordinates of k are in the reciprocal axes of the conventional cell.", "The remaining notes are on the crystal's structure and ground state.", "In our tests on oxides, the gap in r²SCAN with a U missed measured ones by 0.5 eV on average, and was about as often too wide as too narrow.", "r²SCAN+U can choose the wrong magnetic order, or give one to a crystal that really has none."], "caution": "Some of these results are doubtful; see the notes after them.", "values": {"electron_mass_mₑ": 0.98, "electron_density_of_states_mass_mₑ": 2.1, "effective_density_of_conduction_states_at_300_K_per_cm3": 7.5e+19, "conduction_bottom_at": "near k = (0.95, 0, 0)", "distance_to_the_next_conduction_band_of_its_spin_eV": 0.0, "distance_to_the_conduction_bottom_of_the_other_spin_eV": 0.32, "hole_mass_mₑ": 7.7, "hole_density_of_states_mass_mₑ": 24, "effective_density_of_valence_states_at_300_K_per_cm3": 2.9e+21, "valence_top_at": "near k = (0.82, 0.51, 0.16)", "distance_to_the_next_valence_band_of_its_spin_eV": 0.0, "distance_to_the_valence_top_of_the_other_spin_eV": 0.85}, "structure": {"origin_choice": 2, "cell": {"a": 8.351}, "sites": [["Co", "8a", 0.125, 0.125, 0.125], ["Cr", "16d", 0.5, 0.5, 0.5], ["O", "32e", 0.2619, 0.2619, 0.2619]], "relaxed_in": "r²SCAN+U (U = 2.3 eV on Co and 1 eV on Cr)", "starting_structure": "a measured one from the Crystallography Open Database"}, "ground_state": {"method": "r²SCAN+U", "program": "dft", "energy_above_hull_meV_per_atom": 0, "magnetic_order": "ferrimagnetic"}, "notes_on_the_results": {"notes": ["HSE06 puts the valence top near k = (0.75, 0.25, 0.25), so the holes' masses may differ from these."], "on_the_method": {"known_error": "We have no test on magnets or on bands as narrow as its holes', whose masses depend strongly on the functional and the U, and whose real carriers often hop as small polarons."}}, "run_times": {"this_property": ["r²SCAN+U single point with band energies, 2 runs (14 atoms, 7×7×7 k-mesh, spin-polarised): 35 s (bands at 20 k-points) and 38 s (bands at 2 k-points) on 4 vCPUs (AMD EPYC).", "r²SCAN+U single point with band energies, 5 runs (14 atoms, 7×7×7 k-mesh, spin-polarised): from 12 s (bands at 108 k-points) to 46 s (bands at 145 k-points) on 16 vCPUs (AMD EPYC), summing to 2.3 min.", "BoltzTraP2, band interpolation and Boltzmann transport (14 atoms, 12 bands, 330 irreducible k-points): 15 s on 4 vCPUs (Intel Xeon).", "Together these used 42 vCPU-minutes."]}}